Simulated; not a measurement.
{"series": "The B–Mo system (further candidates)", "what_changes": "the structure, and the share of Mo where the formulas differ", "about": "These values are gathered from the members' own records, and the series may have further members that aren't given here. A pair of members is compared in the methods that have both. The methods disagree on it if two put it in opposite orders, each by more than any stated margin, and it's otherwise too close to tell if one is within that margin. Signs are counted likewise. A percentage is null where the mean size is within the margin. Agreement between methods doesn't show that they're right.", "quantities": [{"quantity": "the mean ρλ at 295 K, in 1e-16 Ω m²", "methods_and_checks": ["Plane-wave PAW DFT, on perfect crystals, each at its functional's own 0 K lattice."], "members": [{"member": "MoB (space group Cmcm)", "note": "In HSE06 the program warned of a possible lower state, with a gap or unpaired spins, though true metals can get that warning too. A search of the primitive cell found none.", "r²SCAN": 7.27, "PBEsol": 7.09, "RPBE": 7.29, "r²SCAN with spin–orbit coupling": 7.32, "LAK": 7.33, "TASK": 7.31, "HSE06": 7.47}, {"member": "MoB (space group I4_1/amd)", "note": "In HSE06 the program warned of a possible lower state, with a gap or unpaired spins, though true metals can get that warning too. A search of the primitive cell found none.", "r²SCAN": 10.4, "PBEsol": 10.3, "RPBE": 10.5, "r²SCAN with spin–orbit coupling": 10.5, "LAK": 10.4, "TASK": 10.4, "HSE06": 10.5}, {"member": "Mo3B2 (space group P4/mbm)", "note": "In HSE06 the program warned of a possible lower state, with a gap or unpaired spins, though true metals can get that warning too. A search of the primitive cell found none.", "r²SCAN": 8.81, "PBEsol": 8.82, "RPBE": 9.03, "r²SCAN with spin–orbit coupling": 9.03, "LAK": 8.75, "TASK": 8.8, "HSE06": 8.84}], "agreement": {"margin": 0.05, "all methods": {"on_each_member's_sign": {"agree": 3, "disagree": 0}, "on_each_pair's_order": {"agree": 3, "disagree": 0}}, "PBEsol against r²SCAN": {"on_each_member's_sign": {"agree": 3, "disagree": 0}, "on_each_pair's_order": {"agree": 3, "disagree": 0}, "mean_difference": -0.09, "mean_absolute_difference_as_percent_of_the_mean_size": 1.1, "mean_absolute_difference_in_changes_between_members_as_percent_of_their_mean_size": 6.1}, "RPBE against r²SCAN": {"on_each_member's_sign": {"agree": 3, "disagree": 0}, "on_each_pair's_order": {"agree": 3, "disagree": 0}, "mean_difference": 0.113, "mean_absolute_difference_as_percent_of_the_mean_size": 1.3, "mean_absolute_difference_in_changes_between_members_as_percent_of_their_mean_size": 6.4}, "r²SCAN with spin–orbit coupling against r²SCAN": {"on_each_member's_sign": {"agree": 3, "disagree": 0}, "on_each_pair's_order": {"agree": 3, "disagree": 0}, "mean_difference": 0.123, "mean_absolute_difference_as_percent_of_the_mean_size": 1.4, "mean_absolute_difference_in_changes_between_members_as_percent_of_their_mean_size": 5.4}, "LAK against r²SCAN": {"on_each_member's_sign": {"agree": 3, "disagree": 0}, "on_each_pair's_order": {"agree": 3, "disagree": 0}, "mean_difference": 0.0, "mean_absolute_difference_as_percent_of_the_mean_size": 0.5, "mean_absolute_difference_in_changes_between_members_as_percent_of_their_mean_size": 3.8}, "TASK against r²SCAN": {"on_each_member's_sign": {"agree": 3, "disagree": 0}, "on_each_pair's_order": {"agree": 3, "disagree": 0}, "mean_difference": 0.01, "mean_absolute_difference_as_percent_of_the_mean_size": 0.2, "mean_absolute_difference_in_changes_between_members_as_percent_of_their_mean_size": 1.6}, "HSE06 against r²SCAN": {"on_each_member's_sign": {"agree": 3, "disagree": 0}, "on_each_pair's_order": {"agree": 3, "disagree": 0}, "mean_difference": 0.11, "mean_absolute_difference_as_percent_of_the_mean_size": 1.2, "mean_absolute_difference_in_changes_between_members_as_percent_of_their_mean_size": 5.4}}}, {"quantity": "the bulk's mean phonon-limited resistivity at 295 K, in µΩ cm", "methods_and_checks": ["Plane-wave PAW DFT, on perfect crystals, each at its functional's own 0 K lattice. The linearised Boltzmann equation was solved with harmonic phonons and their couplings from density-functional perturbation theory. It leaves out thermal expansion, anharmonicity, defects, and scattering by other electrons or by spins. A mean resistivity is that of the mean conductivity. A mean free path is the Fermi surface's ρλ over the resistivity, unless it's weighted by the current. This method missed its lab check. At room temperature the main method differed from the measured phonon-limited resistivities of 10 compounds by a factor of 1.6 on average (7 too low). Studies of one compound can differ by 70%. It differed from 16 less certain values, most of which include defects' resistance, by a factor of 1.9 on average (15 too low)."], "members": [{"member": "MoB (space group Cmcm)", "r²SCAN": 12.5, "PBEsol": 12.2, "RPBE": 13.9, "r²SCAN with spin–orbit coupling": 12.7}, {"member": "MoB (space group I4_1/amd)", "r²SCAN": 13.1, "PBEsol": 12.9, "RPBE": 14.5, "r²SCAN with spin–orbit coupling": 13.6}, {"member": "Mo3B2 (space group P4/mbm)", "r²SCAN": 21.1, "PBEsol": 20.1, "RPBE": 23.1, "r²SCAN with spin–orbit coupling": 21.5}], "agreement": {"margin": 0.05, "all methods": {"on_each_member's_sign": {"agree": 3, "disagree": 0}, "on_each_pair's_order": {"agree": 3, "disagree": 0}}, "PBEsol against r²SCAN": {"on_each_member's_sign": {"agree": 3, "disagree": 0}, "on_each_pair's_order": {"agree": 3, "disagree": 0}, "mean_difference": -0.5, "mean_absolute_difference_as_percent_of_the_mean_size": 3.2, "mean_absolute_difference_in_changes_between_members_as_percent_of_their_mean_size": 9.3}, "RPBE against r²SCAN": {"on_each_member's_sign": {"agree": 3, "disagree": 0}, "on_each_pair's_order": {"agree": 3, "disagree": 0}, "mean_difference": 1.6, "mean_absolute_difference_as_percent_of_the_mean_size": 10.3, "mean_absolute_difference_in_changes_between_members_as_percent_of_their_mean_size": 7.0}, "r²SCAN with spin–orbit coupling against r²SCAN": {"on_each_member's_sign": {"agree": 3, "disagree": 0}, "on_each_pair's_order": {"agree": 3, "disagree": 0}, "mean_difference": 0.367, "mean_absolute_difference_as_percent_of_the_mean_size": 2.4, "mean_absolute_difference_in_changes_between_members_as_percent_of_their_mean_size": 3.5}}}, {"quantity": "the mean resistivity of a 10 nm square line with diffuse walls at 295 K, in µΩ cm", "methods_and_checks": ["Plane-wave PAW DFT, on perfect crystals, each at its functional's own 0 K lattice. Each film or square line is a flawless single crystal at 295 K, with the bulk's bands, and with walls that are assumed to scatter every electron diffusely. Grain boundaries, liners, surface states and confinement are left out, so the narrowest widths only show that model's limit. It's solved in the relaxation-time approximation, in which each state takes the transport time of the nearest patch of the Fermi surface in the bulk's full Boltzmann solution for scattering by phonons. A mean is over 192 evenly spread orientations, as for long grains in series. This model passed its lab check on elemental metals' films. With diffuse faces the main method differed from 16 measured rises in resistivity of thin single-crystal films, of 6 elemental metals and nearly all from one laboratory, by 39% on average (12 too low), where our limit for passing is 50%, and gave about half of the one magnet's. It differed from 12 less certain values by a factor of 1.5 on average. An earlier study of this model missed a stricter limit on more films. Lines are unchecked. No compound has a firm check."], "members": [{"member": "MoB (space group Cmcm)", "r²SCAN": 20.4, "PBEsol": 19.8, "RPBE": 21.8, "r²SCAN with spin–orbit coupling": 20.8}, {"member": "MoB (space group I4_1/amd)", "r²SCAN": 23.8, "PBEsol": 23.3, "RPBE": 25.2, "r²SCAN with spin–orbit coupling": 24.3}, {"member": "Mo3B2 (space group P4/mbm)", "r²SCAN": 30.3, "PBEsol": 29.7, "RPBE": 32.8, "r²SCAN with spin–orbit coupling": 30.9}], "agreement": {"margin": 0.2, "all methods": {"on_each_member's_sign": {"agree": 3, "disagree": 0}, "on_each_pair's_order": {"agree": 3, "disagree": 0}}, "PBEsol against r²SCAN": {"on_each_member's_sign": {"agree": 3, "disagree": 0}, "on_each_pair's_order": {"agree": 3, "disagree": 0}, "mean_difference": -0.567, "mean_absolute_difference_as_percent_of_the_mean_size": 2.3, "mean_absolute_difference_in_changes_between_members_as_percent_of_their_mean_size": 1.0}, "RPBE against r²SCAN": {"on_each_member's_sign": {"agree": 3, "disagree": 0}, "on_each_pair's_order": {"agree": 3, "disagree": 0}, "mean_difference": 1.77, "mean_absolute_difference_as_percent_of_the_mean_size": 7.1, "mean_absolute_difference_in_changes_between_members_as_percent_of_their_mean_size": 11.1}, "r²SCAN with spin–orbit coupling against r²SCAN": {"on_each_member's_sign": {"agree": 3, "disagree": 0}, "on_each_pair's_order": {"agree": 3, "disagree": 0}, "mean_difference": 0.5, "mean_absolute_difference_as_percent_of_the_mean_size": 2.0, "mean_absolute_difference_in_changes_between_members_as_percent_of_their_mean_size": 2.0}}}]}